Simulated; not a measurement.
{"formula": "EuAu3In3", "space_group": "Pmmn", "property": "relaxed structure and formation energy", "method": {"name": "r²SCAN", "program": "our DFT code", "known_error": "On alloys and other crystals with few anions or none in our tests, it missed measured formation enthalpies by 0.05 eV per atom and volumes by 1.5% on average. Its competing phases and elements may have used one too. Put on one zero, their energies agreed within 0.13 meV per atom in nine of ten, but about one magnetic run in fifty ended in another state."}, "notes": ["A learned potential took the relaxation's first steps, and DFT finished it. No distortion of lower symmetry was looked for, except any that an order of spins or orbitals brings, so the crystal may be unstable against one.", "The values with spin–orbit coupling rest on a further run, with no atom moved and the spins started along c. All the others leave it out. In our tests on six compounds, our DFT code and VASP differed by 0.01 eV per atom on average in the coupling's effect on the formation energy.", "The hull is built from a list of measured and predicted phases of these elements, in the same method. Most of those were relaxed by a learned potential and then loosely by DFT, which in a few left the potential's cell as it was.", "In our tests the cohesive energies of 22 transition metals missed by 0.4 eV per atom on average, and a compound carries its elements' errors in proportion.", "The states at the Fermi level are averaged over about 0.1 eV.", "A label such as Au1 counts that element's sites, in the structure's order.", "The formation energy is relative to distorted bcc Eu (antiferromagnetic in r²SCAN), fcc Au and tetragonal In.", "Our list of phases has no other structure of this formula, so none was compared.", "r²SCAN puts Eu's filled 4f levels too high, which narrows the gap of a compound of divalent Eu or closes it, and its volume can be 5% too small.", "r²SCAN can choose the wrong magnetic order in a metal."], "caution": "Some of these results are doubtful; see the notes after them.", "values": {"formation_energy_eV_per_atom": -0.559, "energy_above_hull_meV_per_atom": 0, "cohesive_energy_eV_per_atom": 3.37, "band_gap_eV": 0.0, "states_at_fermi_level_per_eV_per_atom": 0.41, "unenhanced_sommerfeld_coefficient_mJ_per_K2_per_mol_of_atoms": 0.97, "density_g_per_cm3": 11.17, "volume_Å3_per_atom": 23.08, "magnetic_order": "antiferromagnetic", "kind_of_order_is_decided_in_this_method": false, "net_moment_μB_per_formula_unit": 0.0, "formation_energy_with_spin_orbit_eV_per_atom": -0.571, "band_gap_with_spin_orbit_eV": 0.0, "states_at_fermi_level_with_spin_orbit_per_eV_per_atom": 0.51, "dimensions_of_bonding": 3, "is_polar": false, "nearest_neighbours_Å": {"Au–In": 2.71, "Eu–Au": 3.3}, "neighbours": {"Eu": "8 Au (4 at 3.30, 2 at 3.42 and 2 at 3.78 Å) and 10 In at 3.56 to 4.00 Å", "Au1": "7 In (2 at 2.78, 4 at 2.82 and 1 at 2.89 Å) and 2 Eu at 3.78 Å", "Au2": "4 In (1 at 2.71, 1 at 2.90 and 2 at 2.94 Å), 2 Au at 2.83 Å and 3 Eu (2 at 3.30 and 1 at 3.42 Å)", "In1": "7 Au (1 at 2.89, 2 at 2.90 and 4 at 2.94 Å)", "In2": "4 Au (1 at 2.71, 1 at 2.78 and 2 at 2.82 Å), 3 In (1 at 3.10 and 2 at 3.20 Å) and 3 Eu (2 at 3.56 and 1 at 3.91 Å) [2 more In at 3.60 Å]"}, "lowest_mixture_of_other_formulas": [{"formula": "EuAu2In2", "space_group": "Pnma", "share_of_atoms": 0.397, "formation_energy_eV_per_atom": -0.636, "structure_is_by_analogy": true}, {"formula": "AuIn2", "space_group": "Fm-3m", "share_of_atoms": 0.333, "formation_energy_eV_per_atom": -0.312, "structure_is_from": "the Materials Project"}, {"formula": "Eu4Au10In3", "space_group": "Cmce", "share_of_atoms": 0.27, "formation_energy_eV_per_atom": -0.689, "structure_is_by_analogy": true}], "energy_above_that_mixture_meV_per_atom": -16}, "structure": {"origin_choice": 2, "cell": {"a": 4.558, "b": 7.72, "c": 9.183}, "sites": [["Eu", "2a", 0.25, 0.25, 0.2248], ["Au", "2b", 0.25, 0.75, 0.4473], ["Au", "4e", 0.25, 0.0151, 0.9092], ["In", "2b", 0.25, 0.75, 0.1325], ["In", "4e", 0.25, 0.0492, 0.6153]], "relaxed_in": "r²SCAN", "before_relaxation": {"source": "a calculated one from the Materials Project", "space_group": "Pmmn", "origin_choice": 2, "cell": {"a": 4.568, "b": 7.741, "c": 9.182}, "sites": [["Eu", "2a", 0.25, 0.25, 0.2243], ["Au", "2b", 0.25, 0.75, 0.4487], ["Au", "4e", 0.25, 0.0149, 0.9092], ["In", "2b", 0.25, 0.75, 0.133], ["In", "4e", 0.25, 0.0497, 0.615]]}}, "notes_on_the_results": {"notes": ["The relaxed crystal is itself among the listed phases, one from the Materials Project, and the Materials Project or the COD lists a sample in its space group.", "The magnetic order is undecided, since the lowest states are too close to rank with confidence."]}, "run_times": {"relaxation_and_ground_state": ["Our DFT code, r²SCAN single point (14 atoms, 45 k-points, spin-polarised): 31 s on 4 vCPUs (AMD EPYC).", "Our DFT code, r²SCAN single point, 10 runs (spin-polarised): from 15 s (14 atoms, 160 k-points, light settings) to 1.8 min (28 atoms, 160 k-points) on 16 vCPUs (AMD EPYC), summing to 6.8 min.", "Our DFT code, r²SCAN relaxation, 4 runs (spin-polarised): from 45 s (14 atoms, 280 k-points, 4 steps) to 3.6 min (28 atoms, 160 k-points, 5 steps) on 16 vCPUs (AMD EPYC), summing to 6.2 min.", "Our DFT code, r²SCAN single point with band energies (28 atoms, 160 k-points, bands at 127 k-points, spin-polarised): 3.1 min on 16 vCPUs (AMD EPYC).", "Our DFT code, r²SCAN single point with density of states (28 atoms, 36 k-points, 288-point k-mesh for the density of states, spin-polarised): 94 s on 16 vCPUs (AMD EPYC).", "Our DFT code, r²SCAN+SOC single point with density of states (28 atoms, 36 k-points, 288-point k-mesh for the density of states): 48 min on 16 vCPUs (AMD EPYC).", "Together these used 17 vCPU-hours."]}}